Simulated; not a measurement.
{"material": "monolayer WSSe (S side down) on TaN(110)", "family": "contacts to monolayer semiconductors", "design": {"channel": "S-down-WSSe", "contact": "TaN", "face": "(110)"}, "system": "monolayer WSSe (S side down) on TaN(110)", "channel": "WSSe (S side down)", "contact": "TaN", "contact_structure": "rock salt", "contact_face": "(110)", "method": "One unstrained sheet on a slab of the contact, relaxed in r²SCAN+rVV10 by our DFT code, with 0.1 eV of Gaussian smearing, from a structure that the learned potential PET-MAD had chosen and relaxed. The free sheet's HSE06 band edges, with spin–orbit shifts from r²SCAN in VASP, are placed by the electrostatic potential at the sheet's innermost atoms. The values are the cells' weighted mean.", "check_against_measurements": {"summary": "Against published spectra of 18 monolayers on clean conductors (such as those of Bruix et al.), hole barriers were 0.20 eV off (root mean square, and 0.64 at worst), and the change from one channel to another 0.13 eV off, while three monolayer transistors' electron barriers (Xing et al. and Liu et al.) were 0.16 to 0.63 eV under the calculated ones. The change from one contact to another is much less sure: in those spectra it was 0.23 eV off, no better than predicting no change (0.20), and in devices, mostly of thicker flakes that were calculated as one sheet, it was 0.34 eV off against 0.42, a gain that rests on one laboratory's series, with only 5 of 14 large calculated changes measured at half their size or more. One more measured contact gave no result, as its relaxation didn't settle. A later comparison, with one spectrum each of MoSSe, WSSe, PtTe₂, phosphorene, arsenene and PbI₂ (such as that of Sakano et al.), was worse: their hole barriers were 0.38 eV off (0.73 for phosphorene), and a change of channel 0.41 eV, against 0.73 for predicting none. Beyond those, only the dichalcogenides of Mo and W, PtSe₂, InSe and GaSe were compared. The other properties, the metallic compounds and most of the other contacts weren't.", "properties": {"electron barrier": {"bar": "missed, with an error of 0.23 eV in a change of contact in spectra, against 0.20 for predicting no change, though it met the bar in devices and, over all the spectra, for a change of channel", "least_change_taken_as_resolved": "0.45 eV"}, "hole barrier": {"bar": "missed, with an error of 0.23 eV in a change of contact in spectra, against 0.20 for predicting no change, though it met the bar in devices and, over all the spectra, for a change of channel", "least_change_taken_as_resolved": "0.45 eV"}}, "failed": {"a barrier's change between two contacts, against spectra": "an error in a change of 0.23 eV, against a bar of 0.40 and 0.20 for predicting no change, though it beat that against devices"}}, "limits": "This is an ideal, clean and static contact to an undoped sheet, unlike a metal that is evaporated straight onto one. The free sheet's edges are moved rigidly, which leaves out the contact's screening of the gap and the mixing of their states. Barriers read from transistors can be far lower. Only pure Fe, Co and Ni have spin, and no charge density wave is looked for, though a contact's free top layer can relax into one. The sheet can shift one thin slab's work function by up to about 0.3 eV.", "notes": ["its edges are moved with the potential at its middle, so once carriers enter a band that lies on one side, the barriers can be off by about 0.3 eV"], "caution": "Some of these results are doubtful; see the notes after them.", "definitions": "The electron barrier is the sheet's conduction edge less the Fermi level, and the hole barrier the Fermi level less its valence edge. The spacing is between the two facing planes of atoms. The work of separation parts the two without letting either relax.", "free_sheet": {"structure": "Janus 2H", "lattice_A": [3.233, 3.233], "ionisation_energy_eV": 5.964, "electron_affinity_eV": 4.034}, "values": {"electron_barrier_eV": 0.409, "hole_barrier_eV": 1.521, "work_function_of_slab_underside_eV": 4.334, "vacuum_level_change_on_adding_sheet_eV": -0.592, "rigid_work_of_separation_J_per_m2": 1.399, "spacing_between_outer_planes_A": 2.491}, "cells": [{"contact_thickness": "6 planes", "contact_strains": [0.0422, -0.0427], "area_A2": 54.31, "weight": 0.5, "values": {"electron_barrier_eV": 0.39, "hole_barrier_eV": 1.54, "work_function_of_slab_underside_eV": 4.204, "vacuum_level_change_on_adding_sheet_eV": -0.468, "rigid_work_of_separation_J_per_m2": 1.315, "spacing_between_outer_planes_A": 2.505}, "largest_force_eV_per_A": 0.029, "structure_from_learned_potential": {"cell_A": [[3.233, 0.0, 0.0], [0.0, 16.799, 0.0], [0.0, 0.0, 27.572]], "symbols": ["W", "S", "Se", "W", "S", "Se", "W", "S", "Se", "W", "S", "Se", "W", "S", "Se", "W", "S", "Se", "Ta", "Ta", "Ta", "Ta", "N", "N", "N", "N", "Ta", "Ta", "Ta", "Ta", "N", "N", "N", "N", "Ta", "Ta", "Ta", "Ta", "N", "N", "N", "N", "Ta", "Ta", "Ta", "Ta", "N", "N", "N", "N", "Ta", "Ta", "Ta", "Ta", "N", "N", "N", "N", "Ta", "Ta", "Ta", "Ta", "N", "N", "N", "N"], "positions_A": [[0.765, 7.176, 18.852], [0.778, 8.955, 17.204], [0.798, 9.103, 20.445], [2.424, 9.996, 18.707], [2.489, 11.949, 17.241], [2.483, 11.814, 20.486], [0.883, 12.804, 18.83], [0.922, 14.663, 17.361], [0.901, 14.65, 20.572], [2.522, 15.572, 18.856], [2.508, 17.35, 17.208], [2.492, 17.502, 20.446], [0.863, 18.395, 18.708], [0.801, 20.343, 17.239], [0.806, 20.215, 20.486], [2.405, 21.201, 18.827], [2.366, 23.062, 17.359], [2.389, 23.051, 20.567], [-0.08, 12.552, 14.624], [0.08, 8.437, 14.62], [0.07, 4.152, 14.616], [-0.088, 0.04, 14.63], [-0.01, 2.095, 14.721], [-0.112, 14.693, 14.726], [0.0, 10.492, 14.718], [0.102, 6.292, 14.716], [1.51, 14.696, 13.432], [1.616, 10.498, 13.372], [1.712, 6.298, 13.424], [1.608, 2.097, 13.373], [1.645, 4.208, 13.122], [1.587, -0.015, 13.123], [1.587, 12.609, 13.122], [1.648, 8.387, 13.122], [0.0, 0.0, 11.523], [0.0, 12.599, 11.523], [0.0, 8.4, 11.523], [0.0, 4.2, 11.523], [0.0, 6.3, 11.763], [0.0, 2.1, 11.763], [0.0, 14.699, 11.763], [0.0, 10.499, 11.763], [1.616, 2.1, 10.244], [1.616, 14.699, 10.244], [1.616, 10.499, 10.244], [1.616, 6.3, 10.244], [1.616, 8.4, 10.0], [1.616, 4.2, 10.0], [1.616, 16.799, 10.0], [1.616, 12.599, 10.0], [3.233, 4.2, 8.374], [3.233, 0.0, 8.374], [3.233, 12.599, 8.374], [3.233, 8.4, 8.374], [0.0, 10.499, 8.672], [0.0, 6.3, 8.672], [0.0, 2.1, 8.672], [0.0, 14.699, 8.672], [1.616, 6.3, 7.22], [1.616, 2.1, 7.22], [1.616, 14.699, 7.22], [1.616, 10.499, 7.22], [1.616, 12.599, 7.0], [1.616, 8.4, 7.0], [1.616, 4.2, 7.0], [1.616, 16.799, 7.0]]}, "structure_after_dft": {"cell_A": [[3.233, 0.0, 0.0], [0.0, 16.799, 0.0], [0.0, 0.0, 27.572]], "symbols": ["W", "S", "Se", "W", "S", "Se", "W", "S", "Se", "W", "S", "Se", "W", "S", "Se", "W", "S", "Se", "Ta", "Ta", "Ta", "Ta", "N", "N", "N", "N", "Ta", "Ta", "Ta", "Ta", "N", "N", "N", "N", "Ta", "Ta", "Ta", "Ta", "N", "N", "N", "N", "Ta", "Ta", "Ta", "Ta", "N", "N", "N", "N", "Ta", "Ta", "Ta", "Ta", "N", "N", "N", "N", "Ta", "Ta", "Ta", "Ta", "N", "N", "N", "N"], "positions_A": [[0.743, 7.215, 18.824], [0.734, 8.981, 17.161], [0.767, 9.153, 20.404], [2.388, 10.05, 18.675], [2.486, 12.009, 17.176], [2.478, 11.873, 20.449], [0.884, 12.859, 18.798], [0.907, 14.715, 17.314], [0.89, 14.696, 20.544], [2.508, 15.613, 18.823], [2.516, 17.381, 17.163], [2.484, 17.553, 20.402], [0.863, 18.452, 18.674], [0.764, 20.41, 17.174], [0.773, 20.274, 20.449], [2.367, 21.258, 18.796], [2.344, 23.116, 17.315], [2.361, 23.095, 20.544], [-0.079, 12.475, 14.667], [0.076, 8.519, 14.67], [0.081, 4.077, 14.666], [-0.074, 0.122, 14.67], [0.0, 2.097, 14.827], [-0.108, 14.704, 14.684], [0.001, 10.493, 14.827], [0.111, 6.303, 14.685], [1.505, 14.695, 13.52], [1.617, 10.507, 13.424], [1.731, 6.296, 13.519], [1.617, 2.104, 13.424], [1.656, 4.239, 13.139], [1.574, -0.038, 13.145], [1.578, 12.641, 13.138], [1.66, 8.364, 13.146], [0.0, 0.0, 11.548], [0.0, 12.599, 11.548], [0.0, 8.4, 11.548], [0.0, 4.2, 11.548], [0.0, 6.3, 11.775], [0.0, 2.1, 11.775], [0.0, 14.699, 11.775], [0.0, 10.499, 11.775], [1.616, 2.1, 10.239], [1.616, 14.699, 10.239], [1.616, 10.499, 10.239], [1.616, 6.3, 10.239], [1.616, 8.4, 10.02], [1.616, 4.2, 10.02], [1.616, 16.799, 10.02], [1.616, 12.599, 10.02], [3.233, 4.2, 8.346], [3.233, 0.0, 8.346], [3.233, 12.599, 8.346], [3.233, 8.4, 8.346], [0.0, 10.499, 8.666], [0.0, 6.3, 8.666], [0.0, 2.1, 8.666], [0.0, 14.699, 8.666], [1.616, 6.3, 7.252], [1.616, 2.1, 7.252], [1.616, 14.699, 7.252], [1.616, 10.499, 7.252], [1.616, 12.599, 6.982], [1.616, 8.4, 6.982], [1.616, 4.2, 6.982], [1.616, 16.799, 6.982]]}}, {"contact_thickness": "7 planes", "contact_strains": [0.0422, -0.0427], "area_A2": 54.31, "weight": 0.5, "values": {"electron_barrier_eV": 0.427, "hole_barrier_eV": 1.503, "work_function_of_slab_underside_eV": 4.465, "vacuum_level_change_on_adding_sheet_eV": -0.716, "rigid_work_of_separation_J_per_m2": 1.483, "spacing_between_outer_planes_A": 2.478}, "largest_force_eV_per_A": 0.025, "structure_from_learned_potential": {"cell_A": [[3.233, 0.0, 0.0], [0.0, 16.799, 0.0], [0.0, 0.0, 29.14]], "symbols": ["W", "S", "Se", "W", "S", "Se", "W", "S", "Se", "W", "S", "Se", "W", "S", "Se", "W", "S", "Se", "Ta", "Ta", "Ta", "Ta", "N", "N", "N", "N", "Ta", "Ta", "Ta", "Ta", "N", "N", "N", "N", "Ta", "Ta", "Ta", "Ta", "N", "N", "N", "N", "Ta", "Ta", "Ta", "Ta", "N", "N", "N", "N", "Ta", "Ta", "Ta", "Ta", "N", "N", "N", "N", "Ta", "Ta", "Ta", "Ta", "N", "N", "N", "N", "Ta", "Ta", "Ta", "Ta", "N", "N", "N", "N"], "positions_A": [[2.387, 0.202, 20.397], [2.349, 2.062, 18.93], [2.371, 2.051, 22.138], [3.98, 2.974, 20.423], [3.994, 4.751, 18.771], [4.015, 4.903, 22.013], [2.409, 5.795, 20.276], [2.477, 7.748, 18.808], [2.471, 7.613, 22.055], [4.105, 8.603, 20.398], [4.144, 10.462, 18.93], [4.124, 10.45, 22.14], [2.512, 11.37, 20.424], [2.497, 13.148, 18.773], [2.479, 13.302, 22.013], [4.083, 14.194, 20.276], [4.016, 16.145, 18.807], [4.022, 16.012, 22.054], [-0.086, 12.638, 16.214], [-0.077, 8.353, 16.207], [0.081, 4.236, 16.207], [0.071, -0.046, 16.203], [0.095, 2.092, 16.294], [-0.009, 14.694, 16.3], [-0.102, 10.493, 16.298], [0.003, 6.293, 16.297], [1.61, 14.697, 14.936], [1.525, 10.496, 14.978], [1.618, 6.298, 14.935], [1.7, 2.097, 14.974], [1.645, 4.189, 14.696], [1.641, 0.007, 14.696], [1.589, 12.588, 14.697], [1.59, 8.407, 14.695], [0.0, 0.0, 13.071], [0.0, 12.599, 13.071], [0.0, 8.4, 13.071], [0.0, 4.2, 13.071], [0.0, 6.3, 13.365], [0.0, 2.1, 13.365], [0.0, 14.699, 13.365], [0.0, 10.499, 13.365], [1.616, 2.1, 11.858], [1.616, 14.699, 11.858], [1.616, 10.499, 11.858], [1.616, 6.3, 11.858], [1.616, 8.4, 11.523], [1.616, 4.2, 11.523], [1.616, 16.799, 11.523], [1.616, 12.599, 11.523], [3.233, 4.2, 10.041], [3.233, 0.0, 10.041], [3.233, 12.599, 10.041], [3.233, 8.4, 10.041], [0.0, 10.499, 10.155], [0.0, 6.3, 10.155], [0.0, 2.1, 10.155], [0.0, 14.699, 10.155], [1.616, 6.3, 8.376], [1.616, 2.1, 8.376], [1.616, 14.699, 8.376], [1.616, 10.499, 8.376], [1.616, 12.599, 8.615], [1.616, 8.4, 8.615], [1.616, 4.2, 8.615], [1.616, 16.799, 8.615], [0.0, 8.4, 7.218], [0.0, 4.2, 7.218], [0.0, 16.799, 7.218], [0.0, 12.599, 7.218], [3.233, 14.699, 7.0], [3.233, 10.499, 7.0], [3.233, 6.3, 7.0], [3.233, 2.1, 7.0]]}, "structure_after_dft": {"cell_A": [[3.233, 0.0, 0.0], [0.0, 16.799, 0.0], [0.0, 0.0, 29.14]], "symbols": ["W", "S", "Se", "W", "S", "Se", "W", "S", "Se", "W", "S", "Se", "W", "S", "Se", "W", "S", "Se", "Ta", "Ta", "Ta", "Ta", "N", "N", "N", "N", "Ta", "Ta", "Ta", "Ta", "N", "N", "N", "N", "Ta", "Ta", "Ta", "Ta", "N", "N", "N", "N", "Ta", "Ta", "Ta", "Ta", "N", "N", "N", "N", "Ta", "Ta", "Ta", "Ta", "N", "N", "N", "N", "Ta", "Ta", "Ta", "Ta", "N", "N", "N", "N", "Ta", "Ta", "Ta", "Ta", "N", "N", "N", "N"], "positions_A": [[2.357, 0.275, 20.385], [2.328, 2.127, 18.899], [2.346, 2.106, 22.135], [3.96, 3.018, 20.411], [3.95, 4.782, 18.746], [3.988, 4.964, 21.981], [2.376, 5.863, 20.256], [2.477, 7.824, 18.755], [2.47, 7.683, 22.029], [4.109, 8.674, 20.384], [4.138, 10.527, 18.898], [4.12, 10.505, 22.135], [2.506, 11.418, 20.411], [2.516, 13.182, 18.747], [2.478, 13.363, 21.982], [4.09, 14.263, 20.257], [3.989, 16.223, 18.756], [3.996, 16.083, 22.03], [-0.078, 12.731, 16.302], [-0.094, 8.267, 16.306], [0.078, 4.331, 16.302], [0.094, -0.131, 16.305], [0.099, 2.104, 16.256], [0.003, 14.697, 16.426], [-0.099, 10.504, 16.255], [-0.003, 6.297, 16.426], [1.618, 14.702, 15.002], [1.51, 10.495, 15.08], [1.614, 6.303, 15.001], [1.723, 2.095, 15.079], [1.643, 4.163, 14.713], [1.634, 0.035, 14.705], [1.59, 12.562, 14.713], [1.599, 8.435, 14.706], [0.0, 0.0, 13.092], [0.0, 12.599, 13.092], [0.0, 8.4, 13.092], [0.0, 4.2, 13.092], [0.0, 6.3, 13.391], [0.0, 2.1, 13.391], [0.0, 14.699, 13.391], [0.0, 10.499, 13.391], [1.616, 2.1, 11.835], [1.616, 14.699, 11.835], [1.616, 10.499, 11.835], [1.616, 6.3, 11.835], [1.616, 8.4, 11.522], [1.616, 4.2, 11.522], [1.616, 16.799, 11.522], [1.616, 12.599, 11.522], [3.233, 4.2, 10.004], [3.233, 0.0, 10.004], [3.233, 12.599, 10.004], [3.233, 8.4, 10.004], [0.0, 10.499, 10.228], [0.0, 6.3, 10.228], [0.0, 2.1, 10.228], [0.0, 14.699, 10.228], [1.616, 6.3, 8.58], [1.616, 2.1, 8.58], [1.616, 14.699, 8.58], [1.616, 10.499, 8.58], [1.616, 12.599, 8.5], [1.616, 8.4, 8.5], [1.616, 4.2, 8.5], [1.616, 16.799, 8.5], [0.0, 8.4, 7.202], [0.0, 4.2, 7.202], [0.0, 16.799, 7.202], [0.0, 12.599, 7.202], [3.233, 14.699, 7.08], [3.233, 10.499, 7.08], [3.233, 6.3, 7.08], [3.233, 2.1, 7.08]]}}], "notes_on_the_results": {"notes": ["the sheet is polar, so its ionisation energy and affinity are those of the side that faces the contact; on the free sheet's far side the vacuum level differs from that side's by −0.71 eV, in r²SCAN", "the sheet is chemically bound, by over 1 J/m², so mixed states may lie in its gap, and the barriers only say where the free sheet's edges would lie"]}, "run_times": ["starting structure from the learned potential PET-MAD, 2 runs (66 to 74 atoms): 60 to 75 s each on 16 vCPUs (AMD EPYC).", "r²SCAN+rVV10 relaxation in our DFT code, 2 runs (66 to 74 atoms): 600 to 634 s each on 16 vCPUs (AMD EPYC).", "r²SCAN+rVV10 single point in our DFT code (66 atoms): 133 s on 16 vCPUs (AMD EPYC).", "r²SCAN+rVV10 single points on the whole and its two parts in our DFT code, 2 runs (66 to 74 atoms): 171 to 265 s each on 16 vCPUs (AMD EPYC).", "r²SCAN+rVV10 single point in our DFT code (74 atoms): 87 s on 60 vCPUs (AMD EPYC)."]}